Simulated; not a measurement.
{"material": "Au on InAlAs₂(001)", "family": "semiconductors under one contact", "design": {"semiconductor": "InAlAs2", "face": "(001)", "contact": "Au"}, "name": "Au on InAlAs₂(001)", "semiconductor": "InAlAs2", "semiconductor_face": "(001)", "contact": "Au", "contact_structure": "fcc", "contact_space_group": "Fm-3m", "spin": "none, so any magnetic order is left out", "terminating_element": null, "segregated_element": null, "method": "Periodic cells of alternating semiconductor and contact, each with two interfaces and its own orientation of the contact, which takes the strain. The learned potential PET-MAD chose each cell's endings and arrangement. Our DFT code then relaxed all but the semiconductor's middle in r²SCAN (with that build's own PAW datasets, at 480 eV). That build's own runs of the bulk crystals set its energies and levels against tables of the crystals' lattices, energies of formation and HSE06 band edges. Those tables and the comparison with measurements were made beforehand, with older builds of our DFT code. A barrier joins r²SCAN's Fermi level to the bulk's HSE06 band edges through the electrostatic potential in that middle, with spin–orbit coupling in the valence edge. It and the interface energy are means of the cell's two interfaces. The interface energy is against the bulk semiconductor and the strained contact, whose strain energy is the learned potential's, at the chemical potentials given, which are in the middle of any range that is left free, and against the pure element for any added atoms. That with no reservoir has each cell at the potentials that favour it least, of those that the two crystals allow with the difference between the two mixed elements held as given. A relaxation has settled once its forces are under 0.12 eV/Å and the next step promises under 0.03 eV, or once they are under 0.35 eV/Å and two steps have gained under 0.03 eV.", "check_against_measurements": {"summary": "The calculated electron barriers were compared with 84 published values, for cleanly laid metals and a few silicides on 16 semiconductors, and their difference between two semiconductors under one contact was 0.42 eV off (root mean square), or 0.38 eV without two partly finished cases. Diamond, SiC, GaN and ZnO were then set aside, as their barriers had been 0.6 to 1.2 eV off in separate checks of changing the contact, and on the other eleven it was 0.30 eV off, against 0.58 eV for predicting none, with barriers that were 0.16 eV too low on average, and nearly 0.4 eV on ZnS, ZnTe and CdTe. The difference between two contacts on one III–V crystal was worse than predicting none, and so was that between two nitrides or other such compounds on Si or Ge. On Ge, counting a later comparison, six of the seven contacts that were calculated under 0.35 eV measure 0.49 to 0.60. The ordered alloys, InAs, GaSb, AlSb, AlP, BP, BAs, BeTe, CdSe, the polar faces of CdS, compound contacts on any of these but Si and Ge, hole barriers, interface energies and the effect of changing the face are unchecked.", "properties": {"electron barrier": {"bar": "missed, with an error in a change of 0.42 eV, against a bar of 0.40 and 1.50 for predicting no change, once two partly finished cases are counted", "least_change_taken_as_resolved": "0.45 eV"}}, "failed": {"a barrier's change between two contacts on one III–V crystal": "an error in a change of 0.22 eV, against a bar of 0.40 and 0.17 for predicting no change", "a barrier's change between two nitrides or other such compounds on Si or Ge": "an error in a change of 0.36 eV, against a bar of 0.40 and 0.26 for predicting no change"}}, "notes": ["arsenic's chemical potential is against its layers as r²SCAN relaxed them, which lie much further apart than in grey arsenic", "every interface is clean and at 0 K; the search lets the outer 3 to 4 Å of each crystal mix, which for a reactive metal can take up most or all of the contact, as that may be only 11 Å thick", "the search is short and can miss the lowest arrangement, and the barriers have no image lowering or band bending", "the k-mesh is shifted to leave out the zone's centre, so states at a band's very edge aren't sampled; a negative barrier means that the Fermi level lies in the band, and its size is rough", "VASP supplied the band edges' small steps from the k-mesh to the true extrema, and the spin–orbit shift", "the two mixed elements' chemical potentials differ as the energies of formation of InAs and AlAs do, or as nearly as the contact allows", "InAlAs₂ is an ordered crystal, which stands for the alloy with equal parts"], "caution": "Some of these results are doubtful; see the notes after them.", "electron_barrier_eV": 0.66, "hole_barrier_eV": 0.7, "hse06_band_gap_eV": 1.36, "interface_energy_J_per_m2": 0.4, "interface_energy_with_no_reservoir_J_per_m2": 0.6, "values_are": "means over the cells", "cells_without_a_result": 0, "barrier_standard_error_eV": 0.07, "barrier_standard_error_is": "from the 0.14 eV by which such a contact's cells usually scatter", "chemical_potentials_against_the_elements_eV": {"In": -0.37, "Al": -0.85, "As": -0.37, "Au": 0.0}, "cells": [{"contact_face": "(100)", "contact_strains_percent": [0.8, 0.8], "area_angstrom2": 69.1, "formula": "Al16As32Au56In20", "electron_barrier_eV": 0.78, "hole_barrier_eV": 0.58, "interface_energy_J_per_m2": 0.3, "k_mesh": [4, 4, 1], "largest_force_eV_per_angstrom": 0.037, "relaxation_settled": true, "thickest_mixed_layer_angstrom": 0.0, "contact_atoms": 56, "contact_atoms_over_3.6_angstrom_from_the_semiconductors": 40, "structure_from_the_learned_potential": {"lattice_angstrom": [[8.311, 0.0, 0.0], [0.0, 8.311, 0.0], [-2.075, -2.122, 40.131]], "species": ["Au", "Au", "Au", "Au", "Au", "Au", "Au", "Au", "Au", "Au", "Au", "Au", "Au", "Au", "Au", "Au", "In", "In", "In", "In", "As", "As", "As", "As", "Al", "Al", "Al", "Al", "As", "As", "As", "As", "In", "In", "In", "In", "As", "As", "As", "As", "Al", "Al", "Al", "Al", "As", "As", "As", "As", "In", "In", "In", "In", "As", "As", "As", "As", "Al", "Al", "Al", "Al", "As", "As", "As", "As", "In", "In", "In", "In", "As", "As", "As", "As", "Al", "Al", "Al", "Al", "As", "As", "As", "As", "In", "In", "In", "In", "Au", "Au", "Au", "Au", "Au", "Au", "Au", "Au", "Au", "Au", "Au", "Au", "Au", "Au", "Au", "Au", "Au", "Au", "Au", "Au", "Au", "Au", "Au", "Au", "Au", "Au", "Au", "Au", "Au", "Au", "Au", "Au", "Au", "Au", "Au", "Au", "Au", "Au", "Au", "Au"], "cartesian_positions_angstrom": [[4.154, 4.169, -14.337], [-0.001, 4.169, -14.337], [4.154, 0.014, -14.336], [-0.001, 0.014, -14.335], [2.076, 6.248, -14.325], [2.076, 2.092, -14.325], [6.231, 6.248, -14.325], [6.232, 2.092, -14.325], [4.154, 6.246, -12.318], [4.155, 2.093, -12.318], [8.31, 6.246, -12.318], [-0.001, 2.092, -12.318], [2.077, 0.013, -12.135], [6.232, 0.013, -12.135], [2.077, 4.168, -12.135], [6.232, 4.168, -12.135], [6.235, 6.246, -10.28], [2.079, 6.246, -10.28], [6.235, 2.089, -10.28], [2.079, 2.089, -10.28], [8.314, 6.239, -8.613], [4.158, 6.239, -8.613], [4.158, 2.083, -8.613], [8.314, 2.083, -8.612], [0.004, 0.006, -7.256], [0.004, 4.161, -7.256], [4.16, 8.317, -7.256], [4.16, 4.161, -7.256], [6.238, 0.001, -5.91], [6.238, 4.156, -5.91], [2.082, 0.001, -5.91], [2.082, 4.156, -5.91], [6.233, 6.233, -4.298], [6.233, 2.078, -4.298], [2.078, 6.233, -4.298], [2.078, 2.078, -4.298], [0.0, 6.233, -2.695], [0.0, 2.078, -2.695], [4.156, 6.233, -2.695], [4.156, 2.078, -2.695], [0.0, 0.0, -1.348], [0.0, 4.156, -1.348], [4.156, 8.311, -1.348], [4.156, 4.156, -1.348], [6.233, 0.0, 0.0], [6.233, 4.156, 0.0], [2.078, 0.0, 0.0], [2.078, 4.156, 0.0], [6.233, 6.233, 1.603], [6.233, 2.078, 1.603], [2.078, 6.233, 1.603], [2.078, 2.078, 1.603], [0.0, 6.233, 3.206], [0.0, 2.078, 3.206], [4.156, 6.233, 3.206], [4.156, 2.078, 3.206], [0.0, 0.0, 4.554], [0.0, 4.156, 4.554], [4.156, 8.311, 4.554], [4.156, 4.156, 4.554], [6.233, -0.006, 5.903], [6.233, 4.149, 5.902], [2.078, -0.006, 5.902], [2.078, 4.149, 5.902], [2.074, 6.227, 7.508], [6.229, 2.071, 7.508], [2.074, 2.072, 7.508], [6.229, 6.227, 7.508], [4.152, 2.067, 9.119], [8.308, 2.067, 9.119], [8.308, 6.223, 9.119], [4.153, 6.223, 9.119], [4.153, 8.3, 10.464], [4.153, 4.145, 10.464], [8.308, 4.145, 10.464], [8.308, 8.3, 10.464], [2.074, 4.135, 11.821], [2.074, 8.29, 11.822], [6.23, 8.29, 11.822], [6.23, 4.135, 11.822], [2.071, 2.055, 13.488], [2.071, 6.211, 13.488], [6.226, 6.211, 13.488], [6.226, 2.055, 13.488], [8.304, 2.048, 15.345], [8.304, 6.203, 15.344], [4.149, 2.048, 15.345], [4.149, 6.203, 15.345], [6.228, 8.284, 15.526], [2.072, 8.284, 15.526], [2.073, 4.129, 15.526], [6.229, 4.129, 15.526], [6.228, 2.048, 17.53], [2.072, 6.204, 17.53], [2.072, 2.048, 17.53], [6.228, 6.204, 17.53], [4.151, 8.28, 17.547], [8.306, 8.28, 17.547], [4.151, 4.125, 17.547], [8.306, 4.125, 17.547], [2.074, 8.281, 19.6], [-0.004, 6.203, 19.605], [2.074, 4.126, 19.6], [-0.004, 2.047, 19.605], [6.23, 8.281, 19.6], [4.152, 6.203, 19.605], [6.23, 4.126, 19.6], [4.152, 2.047, 19.605], [-0.002, 8.281, 21.669], [6.231, 6.204, 21.671], [-0.002, 4.126, 21.669], [6.231, 2.048, 21.671], [4.154, 8.281, 21.669], [2.076, 6.204, 21.671], [4.154, 4.126, 21.669], [2.076, 2.048, 21.671], [6.233, 8.282, 23.739], [4.155, 6.204, 23.735], [6.233, 4.126, 23.739], [4.155, 2.049, 23.734], [2.077, 8.282, 23.739], [-0.001, 6.204, 23.735], [2.077, 4.126, 23.739], [-0.0, 2.049, 23.734]]}, "structure_relaxed_in_r2scan": {"lattice_angstrom": [[8.311, 0.0, 0.0], [0.0, 8.311, 0.0], [-2.078, -2.118, 39.985]], "species": ["Au", "Au", "Au", "Au", "Au", "Au", "Au", "Au", "Au", "Au", "Au", "Au", "Au", "Au", "Au", "Au", "In", "In", "In", "In", "As", "As", "As", "As", "Al", "Al", "Al", "Al", "As", "As", "As", "As", "In", "In", "In", "In", "As", "As", "As", "As", "Al", "Al", "Al", "Al", "As", "As", "As", "As", "In", "In", "In", "In", "As", "As", "As", "As", "Al", "Al", "Al", "Al", "As", "As", "As", "As", "In", "In", "In", "In", "As", "As", "As", "As", "Al", "Al", "Al", "Al", "As", "As", "As", "As", "In", "In", "In", "In", "Au", "Au", "Au", "Au", "Au", "Au", "Au", "Au", "Au", "Au", "Au", "Au", "Au", "Au", "Au", "Au", "Au", "Au", "Au", "Au", "Au", "Au", "Au", "Au", "Au", "Au", "Au", "Au", "Au", "Au", "Au", "Au", "Au", "Au", "Au", "Au", "Au", "Au", "Au", "Au"], "cartesian_positions_angstrom": [[4.155, 4.166, -14.328], [-0.001, 4.166, -14.328], [4.155, 0.01, -14.327], [-0.001, 0.01, -14.327], [2.077, 6.244, -14.3], [2.077, 2.088, -14.3], [6.233, 6.244, -14.3], [6.233, 2.088, -14.3], [4.155, 6.243, -12.317], [4.155, 2.088, -12.317], [8.311, 6.242, -12.317], [-0.0, 2.088, -12.317], [2.077, 0.009, -12.123], [6.233, 0.009, -12.123], [2.077, 4.165, -12.122], [6.233, 4.165, -12.122], [6.234, 6.242, -10.289], [2.078, 6.242, -10.289], [6.234, 2.086, -10.289], [2.078, 2.086, -10.289], [8.312, 6.237, -8.626], [4.156, 6.237, -8.626], [4.156, 2.082, -8.626], [8.312, 2.082, -8.626], [0.001, 0.003, -7.268], [0.001, 4.159, -7.268], [4.157, 8.314, -7.268], [4.157, 4.159, -7.268], [6.235, 0.001, -5.906], [6.235, 4.156, -5.906], [2.079, 0.001, -5.906], [2.079, 4.156, -5.906], [6.233, 6.233, -4.298], [6.233, 2.078, -4.298], [2.078, 6.233, -4.298], [2.078, 2.078, -4.298], [0.0, 6.233, -2.695], [0.0, 2.078, -2.695], [4.156, 6.233, -2.695], [4.156, 2.078, -2.695], [0.0, 0.0, -1.348], [0.0, 4.156, -1.348], [4.156, 8.311, -1.348], [4.156, 4.156, -1.348], [6.233, 0.0, 0.0], [6.233, 4.156, 0.0], [2.078, 0.0, 0.0], [2.078, 4.156, 0.0], [6.233, 6.233, 1.603], [6.233, 2.078, 1.603], [2.078, 6.233, 1.603], [2.078, 2.078, 1.603], [0.0, 6.233, 3.206], [0.0, 2.078, 3.206], [4.156, 6.233, 3.206], [4.156, 2.078, 3.206], [0.0, 0.0, 4.554], [0.0, 4.156, 4.554], [4.156, 8.311, 4.554], [4.156, 4.156, 4.554], [6.233, -0.005, 5.913], [6.233, 4.151, 5.913], [2.078, -0.005, 5.913], [2.078, 4.151, 5.913], [2.076, 6.228, 7.521], [6.232, 2.072, 7.521], [2.076, 2.072, 7.521], [6.232, 6.228, 7.521], [4.154, 2.067, 9.13], [8.309, 2.067, 9.13], [8.309, 6.223, 9.13], [4.154, 6.223, 9.13], [4.154, 8.3, 10.495], [4.154, 4.144, 10.494], [8.31, 4.144, 10.494], [8.31, 8.3, 10.495], [2.076, 4.139, 11.856], [2.076, 8.294, 11.856], [6.232, 8.294, 11.856], [6.232, 4.139, 11.856], [2.074, 2.059, 13.524], [2.074, 6.215, 13.524], [6.23, 6.214, 13.524], [6.23, 2.059, 13.524], [8.308, 2.052, 15.362], [8.308, 6.208, 15.362], [4.152, 2.052, 15.362], [4.152, 6.208, 15.362], [6.23, 8.286, 15.56], [2.074, 8.286, 15.56], [2.074, 4.131, 15.56], [6.23, 4.131, 15.56], [6.231, 2.05, 17.548], [2.075, 6.206, 17.548], [2.075, 2.05, 17.548], [6.231, 6.206, 17.548], [4.152, 8.284, 17.578], [8.308, 8.284, 17.578], [4.153, 4.128, 17.578], [8.308, 4.128, 17.578], [2.075, 8.283, 19.59], [-0.002, 6.205, 19.599], [2.075, 4.127, 19.59], [-0.002, 2.049, 19.599], [6.231, 8.283, 19.59], [4.153, 6.205, 19.599], [6.231, 4.127, 19.59], [4.154, 2.049, 19.599], [-0.002, 8.283, 21.633], [6.232, 6.204, 21.615], [-0.002, 4.127, 21.633], [6.232, 2.049, 21.615], [4.154, 8.283, 21.633], [2.076, 6.204, 21.615], [4.154, 4.127, 21.633], [2.076, 2.049, 21.615], [6.232, 8.282, 23.654], [4.155, 6.205, 23.647], [6.232, 4.126, 23.654], [4.155, 2.049, 23.647], [2.077, 8.282, 23.654], [-0.001, 6.205, 23.647], [2.077, 4.127, 23.654], [-0.001, 2.049, 23.647]]}}, {"contact_face": "(111)", "contact_strains_percent": [0.8, -3.0], "area_angstrom2": 86.3, "formula": "Al20As40Au72In25", "electron_barrier_eV": 0.61, "hole_barrier_eV": 0.75, "interface_energy_J_per_m2": 0.41, "k_mesh": [6, 2, 1], "largest_force_eV_per_angstrom": 0.049, "relaxation_settled": true, "thickest_mixed_layer_angstrom": 0.0, "contact_atoms": 72, "contact_atoms_over_3.6_angstrom_from_the_semiconductors": 48, "structure_from_the_learned_potential": {"lattice_angstrom": [[4.156, 4.156, 0.0], [-12.467, 8.311, 0.0], [5.031, -0.9, 40.598]], "species": ["Au", "Au", "Au", "Au", "Au", "Au", "Au", "Au", "Au", "Au", "Au", "Au", "Au", "Au", "Au", "Au", "Au", "Au", "Au", "Au", "Au", "Au", "Au", "Au", "In", "In", "In", "In", "In", "As", "As", "As", "As", "As", "Al", "Al", "Al", "Al", "Al", "As", "As", "As", "As", "As", "In", "In", "In", "In", "In", "As", "As", "As", "As", "As", "Al", "Al", "Al", "Al", "Al", "As", "As", "As", "As", "As", "In", "In", "In", "In", "In", "As", "As", "As", "As", "As", "Al", "Al", "Al", "Al", "Al", "As", "As", "As", "As", "As", "In", "In", "In", "In", "In", "As", "As", "As", "As", "As", "Al", "Al", "Al", "Al", "Al", "As", "As", "As", "As", "As", "In", "In", "In", "In", "In", "Au", "Au", "Au", "Au", "Au", "Au", "Au", "Au", "Au", "Au", "Au", "Au", "Au", "Au", "Au", "Au", "Au", "Au", "Au", "Au", "Au", "Au", "Au", "Au", "Au", "Au", "Au", "Au", "Au", "Au", "Au", "Au", "Au", "Au", "Au", "Au", "Au", "Au", "Au", "Au", "Au", "Au", "Au", "Au", "Au", "Au", "Au", "Au"], "cartesian_positions_angstrom": [[-10.009, 8.179, -15.128], [1.741, 2.645, -15.076], [-0.324, 0.555, -15.049], [-6.556, 4.702, -15.021], [-7.951, 10.251, -15.094], [1.029, 5.404, -14.992], [-5.162, 9.541, -15.05], [-7.24, 7.496, -15.027], [-1.024, 3.348, -14.925], [-1.732, 6.084, -14.925], [-4.502, 6.804, -14.903], [-3.785, 4.033, -14.877], [-6.314, 10.802, -12.742], [-1.467, 1.622, -12.642], [-11.18, 9.312, -12.626], [-7.715, 5.901, -12.598], [-2.912, 7.308, -12.509], [-9.066, 11.402, -12.567], [-4.938, 5.138, -12.448], [-0.132, 6.517, -12.452], [-8.411, 8.654, -12.512], [0.633, 3.776, -12.401], [-2.166, 4.389, -12.259], [-5.654, 8.043, -12.264], [2.064, 2.184, -10.319], [-6.218, 6.25, -10.249], [-2.043, 6.169, -10.197], [-2.152, 2.461, -10.208], [-6.222, 9.946, -10.233], [-0.004, 2.116, -8.666], [-8.324, 10.366, -8.674], [-8.311, 6.212, -8.63], [-4.15, 6.237, -8.594], [0.0, 6.268, -8.548], [-8.345, 8.311, -7.268], [-4.16, 4.188, -7.202], [-4.151, 8.316, -7.235], [0.014, 0.006, -7.311], [0.037, 4.148, -7.237], [-10.407, 8.31, -5.922], [-6.241, 4.158, -5.89], [-6.254, 8.311, -5.925], [2.116, 4.154, -5.92], [-2.055, 4.158, -5.908], [-6.233, 10.389, -4.298], [-2.078, 6.233, -4.298], [-6.233, 6.233, -4.298], [-10.389, 10.389, -4.298], [-2.078, 2.078, -4.298], [-8.311, 6.233, -2.695], [-0.0, 6.233, -2.695], [-4.156, 6.233, -2.695], [-8.311, 10.389, -2.695], [-0.0, 2.078, -2.695], [-8.311, 8.311, -1.348], [-4.156, 4.156, -1.348], [-4.156, 8.311, -1.348], [0.0, 0.0, -1.348], [0.0, 4.156, -1.348], [-10.389, 8.311, 0.0], [-6.233, 4.156, 0.0], [-6.233, 8.311, 0.0], [2.078, 4.156, 0.0], [-2.078, 4.156, 0.0], [-6.233, 10.389, 1.603], [-2.078, 6.233, 1.603], [-6.233, 6.233, 1.603], [-10.389, 10.389, 1.603], [-2.078, 2.078, 1.603], [-8.311, 6.233, 3.206], [-0.0, 6.233, 3.206], [-4.156, 6.233, 3.206], [-8.311, 10.389, 3.206], [-0.0, 2.078, 3.206], [-8.311, 8.311, 4.554], [-4.156, 4.156, 4.554], [-4.156, 8.311, 4.554], [0.0, 0.0, 4.554], [0.0, 4.156, 4.554], [-10.392, 8.303, 5.91], [-6.236, 4.165, 5.906], [-6.234, 8.315, 5.911], [2.08, 4.134, 5.91], [-2.077, 4.144, 5.904], [-2.089, 6.233, 7.486], [-2.059, 2.06, 7.497], [-6.24, 6.242, 7.514], [-6.243, 10.388, 7.519], [2.064, 2.059, 7.522], [0.002, 6.214, 9.077], [-4.152, 6.244, 9.117], [-8.317, 6.264, 9.136], [-8.321, 10.356, 9.141], [-0.007, 2.043, 9.151], [-4.134, 4.129, 10.404], [-0.01, 4.161, 10.441], [-4.165, 8.337, 10.449], [-8.326, 12.414, 10.491], [-8.318, 8.312, 10.534], [-6.203, 4.134, 11.759], [-2.088, 4.139, 11.797], [2.038, 4.134, 11.841], [-6.199, 8.287, 11.873], [-10.426, 8.278, 11.893], [1.59, 2.069, 13.444], [-2.178, 6.242, 13.403], [-5.83, 6.144, 13.412], [-2.06, 2.074, 13.458], [-6.144, 10.349, 13.534], [-0.3, 2.645, 15.49], [-3.944, 6.122, 15.479], [-4.57, 8.919, 15.612], [-12.159, 8.192, 15.726], [-3.203, 3.347, 15.651], [-5.983, 4.01, 15.652], [-1.038, 5.388, 15.716], [-9.412, 7.536, 15.782], [1.712, 4.734, 15.803], [-7.344, 9.574, 15.829], [-6.724, 6.818, 15.835], [-10.008, 10.291, 15.945], [-4.301, 4.508, 18.082], [-1.529, 3.791, 18.113], [-4.987, 7.267, 18.127], [-2.25, 6.562, 18.134], [-0.838, 1.054, 18.239], [1.208, 3.134, 18.259], [-7.086, 5.167, 18.197], [0.523, 5.895, 18.231], [-7.778, 7.968, 18.252], [-10.55, 8.655, 18.301], [-5.689, 10.033, 18.283], [-8.467, 10.752, 18.333], [-8.929, 9.126, 20.742], [-6.149, 8.419, 20.664], [-6.854, 11.209, 20.733], [-8.225, 6.348, 20.67], [-5.446, 5.645, 20.6], [-2.685, 4.956, 20.603], [0.07, 4.279, 20.704], [-3.379, 7.723, 20.612], [-0.613, 7.043, 20.633], [-2.0, 2.205, 20.674], [0.762, 1.516, 20.732], [2.835, 3.596, 20.755], [-9.388, 7.516, 23.133], [-6.61, 6.811, 23.061], [-7.316, 9.592, 23.138], [-4.527, 8.886, 23.07], [-5.909, 4.035, 23.076], [-3.147, 3.344, 23.105], [-0.382, 2.661, 23.174], [-3.829, 6.109, 23.051], [-1.065, 5.43, 23.135], [1.687, 4.745, 23.205], [-12.168, 8.207, 23.193], [-10.09, 10.296, 23.204]]}, "structure_relaxed_in_r2scan": {"lattice_angstrom": [[4.156, 4.156, 0.0], [-12.467, 8.311, 0.0], [5.029, -0.841, 40.556]], "species": ["Au", "Au", "Au", "Au", "Au", "Au", "Au", "Au", "Au", "Au", "Au", "Au", "Au", "Au", "Au", "Au", "Au", "Au", "Au", "Au", "Au", "Au", "Au", "Au", "In", "In", "In", "In", "In", "As", "As", "As", "As", "As", "Al", "Al", "Al", "Al", "Al", "As", "As", "As", "As", "As", "In", "In", "In", "In", "In", "As", "As", "As", "As", "As", "Al", "Al", "Al", "Al", "Al", "As", "As", "As", "As", "As", "In", "In", "In", "In", "In", "As", "As", "As", "As", "As", "Al", "Al", "Al", "Al", "Al", "As", "As", "As", "As", "As", "In", "In", "In", "In", "In", "As", "As", "As", "As", "As", "Al", "Al", "Al", "Al", "Al", "As", "As", "As", "As", "As", "In", "In", "In", "In", "In", "Au", "Au", "Au", "Au", "Au", "Au", "Au", "Au", "Au", "Au", "Au", "Au", "Au", "Au", "Au", "Au", "Au", "Au", "Au", "Au", "Au", "Au", "Au", "Au", "Au", "Au", "Au", "Au", "Au", "Au", "Au", "Au", "Au", "Au", "Au", "Au", "Au", "Au", "Au", "Au", "Au", "Au", "Au", "Au", "Au", "Au", "Au", "Au"], "cartesian_positions_angstrom": [[-10.002, 8.167, -15.155], [1.739, 2.628, -15.09], [-0.329, 0.551, -15.078], [-6.56, 4.686, -15.039], [-7.946, 10.235, -15.107], [1.023, 5.392, -14.997], [-5.159, 9.525, -15.075], [-7.236, 7.472, -15.054], [-1.023, 3.339, -14.929], [-1.731, 6.067, -14.924], [-4.499, 6.792, -14.895], [-3.789, 4.022, -14.886], [-6.306, 10.804, -12.742], [-1.476, 1.61, -12.637], [-11.171, 9.317, -12.622], [-7.712, 5.908, -12.591], [-2.881, 7.317, -12.512], [-9.066, 11.384, -12.599], [-4.95, 5.151, -12.458], [-0.122, 6.509, -12.411], [-8.396, 8.654, -12.59], [0.64, 3.766, -12.433], [-2.172, 4.395, -12.274], [-5.632, 8.043, -12.259], [2.042, 2.248, -10.317], [-6.224, 6.269, -10.236], [-2.046, 6.154, -10.19], [-2.149, 2.506, -10.208], [-6.216, 9.923, -10.235], [-0.013, 2.118, -8.634], [-8.331, 10.37, -8.666], [-8.317, 6.214, -8.603], [-4.154, 6.233, -8.569], [0.005, 6.269, -8.534], [-8.35, 8.312, -7.262], [-4.162, 4.181, -7.195], [-4.158, 8.316, -7.225], [0.013, 0.001, -7.298], [0.036, 4.157, -7.226], [-10.408, 8.311, -5.906], [-6.244, 4.159, -5.876], [-6.26, 8.314, -5.908], [2.114, 4.155, -5.904], [-2.057, 4.159, -5.892], [-6.233, 10.389, -4.298], [-2.078, 6.233, -4.298], [-6.233, 6.233, -4.298], [-10.389, 10.389, -4.298], [-2.078, 2.078, -4.298], [-8.311, 6.233, -2.695], [0.0, 6.233, -2.695], [-4.156, 6.233, -2.695], [-8.311, 10.389, -2.695], [0.0, 2.078, -2.695], [-8.311, 8.311, -1.348], [-4.156, 4.156, -1.348], [-4.156, 8.311, -1.348], [0.0, 0.0, -1.348], [0.0, 4.156, -1.348], [-10.389, 8.311, 0.0], [-6.233, 4.156, 0.0], [-6.233, 8.311, 0.0], [2.078, 4.156, 0.0], [-2.078, 4.156, 0.0], [-6.233, 10.389, 1.603], [-2.078, 6.233, 1.603], [-6.233, 6.233, 1.603], [-10.389, 10.389, 1.603], [-2.078, 2.078, 1.603], [-8.311, 6.233, 3.206], [0.0, 6.233, 3.206], [-4.156, 6.233, 3.206], [-8.311, 10.389, 3.206], [0.0, 2.078, 3.206], [-8.311, 8.311, 4.554], [-4.156, 4.156, 4.554], [-4.156, 8.311, 4.554], [0.0, 0.0, 4.554], [0.0, 4.156, 4.554], [-10.391, 8.303, 5.906], [-6.235, 4.166, 5.902], [-6.234, 8.316, 5.905], [2.08, 4.134, 5.904], [-2.076, 4.144, 5.902], [-2.086, 6.234, 7.487], [-2.059, 2.056, 7.5], [-6.238, 6.242, 7.512], [-6.239, 10.388, 7.52], [2.066, 2.059, 7.522], [0.001, 6.209, 9.07], [-4.152, 6.241, 9.099], [-8.316, 6.259, 9.121], [-8.319, 10.357, 9.124], [-0.005, 2.036, 9.134], [-4.14, 4.13, 10.4], [-0.006, 4.148, 10.437], [-4.161, 8.331, 10.439], [-8.323, 12.41, 10.488], [-8.319, 8.311, 10.52], [-6.206, 4.135, 11.747], [-2.089, 4.143, 11.781], [2.041, 4.126, 11.825], [-6.2, 8.28, 11.849], [-10.418, 8.272, 11.883], [1.59, 2.066, 13.461], [-2.188, 6.242, 13.412], [-5.826, 6.138, 13.421], [-2.055, 2.07, 13.445], [-6.081, 10.332, 13.534], [-0.297, 2.642, 15.478], [-3.95, 6.108, 15.487], [-4.568, 8.919, 15.637], [-12.148, 8.194, 15.789], [-3.191, 3.337, 15.672], [-5.982, 4.003, 15.622], [-1.031, 5.394, 15.738], [-9.408, 7.53, 15.799], [1.714, 4.731, 15.785], [-7.337, 9.583, 15.828], [-6.726, 6.814, 15.849], [-10.003, 10.294, 15.974], [-4.307, 4.505, 18.104], [-1.532, 3.789, 18.117], [-4.978, 7.27, 18.138], [-2.241, 6.559, 18.143], [-0.849, 1.059, 18.251], [1.208, 3.133, 18.294], [-7.087, 5.158, 18.205], [0.527, 5.89, 18.244], [-7.77, 7.963, 18.282], [-10.554, 8.656, 18.316], [-5.693, 10.034, 18.295], [-8.466, 10.76, 18.358], [-8.934, 9.137, 20.728], [-6.148, 8.419, 20.655], [-6.85, 11.214, 20.737], [-8.22, 6.353, 20.658], [-5.44, 5.648, 20.579], [-2.683, 4.952, 20.596], [0.059, 4.282, 20.697], [-3.381, 7.72, 20.601], [-0.618, 7.049, 20.617], [-1.999, 2.209, 20.672], [0.76, 1.522, 20.741], [2.828, 3.605, 20.757], [-9.394, 7.537, 23.101], [-6.608, 6.821, 23.034], [-7.32, 9.603, 23.103], [-4.527, 8.906, 23.026], [-5.912, 4.052, 23.031], [-3.148, 3.352, 23.071], [-0.381, 2.676, 23.157], [-3.824, 6.119, 23.015], [-1.064, 5.45, 23.1], [1.681, 4.765, 23.171], [-12.176, 8.226, 23.158], [-10.091, 10.314, 23.19]]}}, {"contact_face": "(110)", "contact_strains_percent": [0.8, -5.0], "area_angstrom2": 69.1, "formula": "Al16As32Au49In22", "electron_barrier_eV": 0.66, "hole_barrier_eV": 0.7, "interface_energy_J_per_m2": 0.32, "k_mesh": [4, 4, 1], "largest_force_eV_per_angstrom": 0.051, "relaxation_settled": true, "thickest_mixed_layer_angstrom": 0.3, "contact_atoms": 49, "contact_atoms_over_3.6_angstrom_from_the_semiconductors": 30, "structure_from_the_learned_potential": {"lattice_angstrom": [[8.311, 0.0, 0.0], [0.0, 8.311, 0.0], [-4.127, 1.36, 38.937]], "species": ["Au", "Au", "Au", "Au", "Au", "Au", "Au", "Au", "Au", "Au", "Au", "Au", "Au", "Au", "Au", "In", "In", "In", "In", "As", "As", "As", "As", "Al", "Al", "Al", "Al", "As", "As", "As", "As", "In", "In", "In", "In", "As", "As", "As", "As", "Al", "Al", "Al", "Al", "As", "As", "As", "As", "In", "In", "In", "In", "As", "As", "As", "As", "Al", "Al", "Al", "Al", "As", "As", "As", "As", "In", "In", "In", "In", "As", "As", "As", "As", "Al", "Al", "Al", "Al", "As", "As", "As", "As", "In", "In", "In", "In", "Au", "Au", "Au", "Au", "In", "In", "Au", "Au", "Au", "Au", "Au", "Au", "Au", "Au", "Au", "Au", "Au", "Au", "Au", "Au", "Au", "Au", "Au", "Au", "Au", "Au", "Au", "Au", "Au", "Au", "Au", "Au", "Au", "Au", "Au", "Au"], "cartesian_positions_angstrom": [[4.088, 0.029, -14.664], [8.303, 8.284, -14.65], [8.258, 2.797, -14.528], [8.362, 5.521, -14.48], [3.971, 2.795, -14.435], [4.063, 5.521, -14.48], [1.639, 1.378, -12.805], [2.626, 7.092, -12.626], [5.533, 7.08, -12.606], [7.064, 1.212, -12.475], [2.152, 4.221, -12.329], [4.943, 4.183, -12.097], [8.241, 6.985, -12.054], [7.684, 4.098, -12.043], [4.32, 1.285, -12.048], [2.137, 2.311, -10.301], [6.266, 5.931, -10.256], [2.009, 6.029, -10.225], [6.209, 2.405, -10.211], [4.149, 6.236, -8.669], [0.036, 2.089, -8.667], [4.148, 2.127, -8.582], [8.288, 6.198, -8.561], [0.002, 0.017, -7.276], [0.014, 4.119, -7.223], [4.159, 8.313, -7.283], [4.153, 4.201, -7.23], [6.234, 0.003, -5.929], [6.237, 4.153, -5.903], [2.082, 0.0, -5.929], [2.084, 4.158, -5.891], [6.233, 6.233, -4.298], [6.233, 2.078, -4.298], [2.078, 6.233, -4.298], [2.078, 2.078, -4.298], [0.0, 6.233, -2.695], [0.0, 2.078, -2.695], [4.156, 6.233, -2.695], [4.156, 2.078, -2.695], [0.0, 0.0, -1.348], [0.0, 4.156, -1.348], [4.156, 8.311, -1.348], [4.156, 4.156, -1.348], [6.233, 0.0, 0.0], [6.233, 4.156, 0.0], [2.078, 0.0, 0.0], [2.078, 4.156, 0.0], [6.233, 6.233, 1.603], [6.233, 2.078, 1.603], [2.078, 6.233, 1.603], [2.078, 2.078, 1.603], [0.0, 6.233, 3.206], [0.0, 2.078, 3.206], [4.156, 6.233, 3.206], [4.156, 2.078, 3.206], [0.0, 0.0, 4.554], [0.0, 4.156, 4.554], [4.156, 8.311, 4.554], [4.156, 4.156, 4.554], [6.233, -0.006, 5.92], [6.233, 4.149, 5.89], [2.078, -0.006, 5.92], [2.078, 4.149, 5.89], [6.229, 2.09, 7.511], [2.074, 2.09, 7.511], [2.074, 6.208, 7.51], [6.23, 6.208, 7.51], [4.153, 6.183, 9.122], [4.152, 2.108, 9.124], [8.309, 6.183, 9.122], [8.308, 2.108, 9.124], [4.153, 8.3, 10.385], [8.31, 8.3, 10.385], [4.152, 4.146, 10.55], [8.308, 4.146, 10.55], [2.076, 8.291, 11.699], [6.232, 8.29, 11.696], [6.229, 4.138, 11.948], [2.074, 4.138, 11.95], [2.072, 1.937, 13.448], [6.225, 6.337, 13.45], [6.228, 1.936, 13.444], [2.07, 6.337, 13.453], [4.153, 1.399, 15.129], [4.149, 6.875, 15.135], [8.304, 1.399, 15.13], [8.301, 6.876, 15.134], [4.148, 4.136, 15.378], [8.297, 4.137, 15.378], [6.226, 8.29, 16.627], [2.072, 8.29, 16.62], [6.223, 2.743, 16.786], [2.067, 2.743, 16.775], [2.066, 5.529, 16.788], [6.22, 5.529, 16.798], [8.301, 6.917, 18.284], [8.303, 1.344, 18.271], [4.142, 6.916, 18.287], [4.143, 1.343, 18.272], [4.139, 4.133, 18.38], [8.294, 4.134, 18.379], [2.058, 5.526, 19.869], [6.215, 5.526, 19.874], [2.065, 8.284, 19.812], [6.224, 8.283, 19.804], [2.061, 2.744, 19.843], [6.214, 2.743, 19.849], [8.322, 6.906, 21.393], [4.112, 6.901, 21.39], [8.316, 1.36, 21.332], [4.123, 1.36, 21.336], [8.311, 4.138, 21.414], [4.105, 4.135, 21.415], [6.218, 8.28, 22.849], [2.082, 8.27, 22.964], [6.218, 2.757, 22.865], [2.033, 2.761, 22.951], [6.213, 5.525, 22.902], [2.032, 5.517, 23.032]]}, "structure_relaxed_in_r2scan": {"lattice_angstrom": [[8.311, 0.0, 0.0], [0.0, 8.311, 0.0], [-4.109, 1.405, 38.844]], "species": ["Au", "Au", "Au", "Au", "Au", "Au", "Au", "Au", "Au", "Au", "Au", "Au", "Au", "Au", "Au", "In", "In", "In", "In", "As", "As", "As", "As", "Al", "Al", "Al", "Al", "As", "As", "As", "As", "In", "In", "In", "In", "As", "As", "As", "As", "Al", "Al", "Al", "Al", "As", "As", "As", "As", "In", "In", "In", "In", "As", "As", "As", "As", "Al", "Al", "Al", "Al", "As", "As", "As", "As", "In", "In", "In", "In", "As", "As", "As", "As", "Al", "Al", "Al", "Al", "As", "As", "As", "As", "In", "In", "In", "In", "Au", "Au", "Au", "Au", "In", "In", "Au", "Au", "Au", "Au", "Au", "Au", "Au", "Au", "Au", "Au", "Au", "Au", "Au", "Au", "Au", "Au", "Au", "Au", "Au", "Au", "Au", "Au", "Au", "Au", "Au", "Au", "Au", "Au", "Au", "Au"], "cartesian_positions_angstrom": [[4.067, 0.019, -14.676], [8.304, 8.26, -14.656], [8.254, 2.77, -14.485], [8.334, 5.499, -14.488], [3.972, 2.782, -14.419], [4.025, 5.518, -14.448], [1.633, 1.357, -12.778], [2.682, 7.128, -12.558], [5.566, 7.075, -12.642], [7.082, 1.168, -12.463], [2.138, 4.246, -12.35], [4.925, 4.182, -12.081], [8.282, 6.941, -12.078], [7.669, 4.084, -12.039], [4.332, 1.279, -12.072], [2.14, 2.35, -10.331], [6.267, 5.918, -10.292], [2.013, 5.993, -10.223], [6.203, 2.391, -10.237], [4.163, 6.247, -8.669], [0.032, 2.088, -8.68], [4.146, 2.133, -8.589], [8.278, 6.206, -8.57], [-0.001, 0.019, -7.28], [0.007, 4.118, -7.24], [4.157, 8.322, -7.286], [4.155, 4.207, -7.24], [6.232, 0.006, -5.914], [6.236, 4.154, -5.892], [2.079, 0.002, -5.915], [2.081, 4.16, -5.888], [6.233, 6.233, -4.298], [6.233, 2.078, -4.298], [2.078, 6.233, -4.298], [2.078, 2.078, -4.298], [0.0, 6.233, -2.695], [0.0, 2.078, -2.695], [4.156, 6.233, -2.695], [4.156, 2.078, -2.695], [0.0, 0.0, -1.348], [0.0, 4.156, -1.348], [4.156, 8.311, -1.348], [4.156, 4.156, -1.348], [6.233, 0.0, 0.0], [6.233, 4.156, 0.0], [2.078, 0.0, 0.0], [2.078, 4.156, 0.0], [6.233, 6.233, 1.603], [6.233, 2.078, 1.603], [2.078, 6.233, 1.603], [2.078, 2.078, 1.603], [0.0, 6.233, 3.206], [0.0, 2.078, 3.206], [4.156, 6.233, 3.206], [4.156, 2.078, 3.206], [0.0, 0.0, 4.554], [0.0, 4.156, 4.554], [4.156, 8.311, 4.554], [4.156, 4.156, 4.554], [6.233, -0.004, 5.92], [6.233, 4.149, 5.894], [2.077, -0.004, 5.919], [2.077, 4.148, 5.892], [6.23, 2.088, 7.512], [2.074, 2.088, 7.509], [2.074, 6.21, 7.503], [6.23, 6.21, 7.507], [4.149, 6.183, 9.103], [4.15, 2.102, 9.111], [8.31, 6.184, 9.104], [8.309, 2.102, 9.113], [4.146, 8.294, 10.384], [8.308, 8.294, 10.389], [4.148, 4.145, 10.538], [8.307, 4.146, 10.537], [2.073, 8.291, 11.716], [6.224, 8.284, 11.698], [6.227, 4.141, 11.92], [2.071, 4.144, 11.932], [2.066, 1.943, 13.461], [6.227, 6.332, 13.456], [6.226, 1.934, 13.436], [2.064, 6.334, 13.472], [4.155, 1.392, 15.121], [4.151, 6.859, 15.153], [8.292, 1.398, 15.122], [8.292, 6.868, 15.143], [4.156, 4.122, 15.362], [8.286, 4.133, 15.375], [6.222, 8.29, 16.666], [2.066, 8.289, 16.654], [6.224, 2.749, 16.892], [2.064, 2.744, 16.857], [2.067, 5.522, 16.886], [6.216, 5.526, 16.928], [8.298, 6.929, 18.331], [8.301, 1.332, 18.306], [4.138, 6.928, 18.345], [4.141, 1.335, 18.301], [4.139, 4.131, 18.432], [8.296, 4.135, 18.443], [2.056, 5.526, 19.875], [6.218, 5.53, 19.902], [2.067, 8.287, 19.809], [6.22, 8.29, 19.812], [2.061, 2.75, 19.845], [6.214, 2.751, 19.869], [8.335, 6.918, 21.395], [4.105, 6.909, 21.383], [8.326, 1.366, 21.307], [4.114, 1.37, 21.314], [8.319, 4.152, 21.432], [4.1, 4.148, 21.428], [6.222, 8.289, 22.786], [2.08, 8.28, 22.919], [6.217, 2.785, 22.816], [2.047, 2.785, 22.914], [6.216, 5.541, 22.865], [2.034, 5.535, 23.002]]}}, {"contact_face": "(100)", "contact_strains_percent": [0.8, 0.8], "area_angstrom2": 86.3, "formula": "Al20As40Au71In26", "electron_barrier_eV": 0.6, "hole_barrier_eV": 0.76, "interface_energy_J_per_m2": 0.58, "rough_electron_barriers_at_the_semiconductors_upper_and_lower_faces_from_the_field_in_its_middle_eV": [0.69, 0.5], "k_mesh": [4, 4, 1], "largest_force_eV_per_angstrom": 0.036, "relaxation_settled": true, "thickest_mixed_layer_angstrom": 0.2, "contact_atoms": 71, "contact_atoms_over_3.6_angstrom_from_the_semiconductors": 50, "structure_from_the_learned_potential": {"lattice_angstrom": [[4.156, 8.311, 0.0], [-8.311, 4.156, 0.0], [-0.498, 5.197, 40.531]], "species": ["Au", "Au", "Au", "Au", "Au", "Au", "Au", "Au", "Au", "Au", "Au", "Au", "Au", "Au", "Au", "Au", "Au", "Au", "Au", "Au", "In", "Au", "In", "In", "In", "In", "In", "As", "As", "As", "As", "As", "Al", "Al", "Al", "Al", "Al", "As", "As", "As", "As", "As", "In", "In", "In", "In", "In", "As", "As", "As", "As", "As", "Al", "Al", "Al", "Al", "Al", "As", "As", "As", "As", "As", "In", "In", "In", "In", "In", "As", "As", "As", "As", "As", "Al", "Al", "Al", "Al", "Al", "As", "As", "As", "As", "As", "In", "In", "In", "In", "In", "As", "As", "As", "As", "As", "Al", "Al", "Al", "Al", "Al", "As", "As", "As", "As", "As", "In", "In", "In", "In", "In", "Au", "Au", "Au", "Au", "Au", "Au", "Au", "Au", "Au", "Au", "Au", "Au", "Au", "Au", "Au", "Au", "Au", "Au", "Au", "Au", "Au", "Au", "Au", "Au", "Au", "Au", "Au", "Au", "Au", "Au", "Au", "Au", "Au", "Au", "Au", "Au", "Au", "Au", "Au", "Au", "Au", "Au", "Au", "Au", "Au", "Au", "Au", "Au", "Au", "Au"], "cartesian_positions_angstrom": [[-5.882, 3.893, -14.717], [3.635, 8.43, -14.675], [-2.186, 9.246, -14.678], [-3.006, 3.524, -14.657], [0.69, 8.825, -14.627], [-5.125, 9.659, -14.581], [-5.466, 6.826, -14.58], [-0.048, 3.094, -14.573], [-2.591, 6.384, -14.546], [0.237, 5.909, -14.519], [-1.743, 1.859, -12.729], [-3.384, 10.884, -12.686], [-7.075, 5.464, -12.63], [-0.48, 10.663, -12.614], [1.903, 7.095, -12.597], [-1.003, 7.704, -12.426], [-4.257, 5.176, -12.446], [1.602, 4.23, -12.342], [-1.379, 4.673, -12.368], [-3.81, 8.02, -12.308], [3.73, 8.432, -10.812], [0.944, 8.784, -10.655], [-2.149, 9.814, -10.497], [-6.081, 6.577, -10.358], [-2.147, 6.317, -10.315], [-2.008, 3.027, -10.178], [1.928, 5.79, -10.128], [-4.136, 10.348, -8.684], [-0.092, 10.395, -8.737], [0.081, 2.142, -8.654], [-4.152, 6.286, -8.6], [-0.105, 6.228, -8.549], [-4.184, 4.172, -7.302], [-4.128, 8.336, -7.207], [0.016, 0.013, -7.304], [-0.018, 4.169, -7.195], [0.057, 8.349, -7.28], [-6.235, 4.149, -5.932], [-6.225, 8.315, -5.894], [2.114, 8.316, -5.927], [-2.122, 4.141, -5.914], [-2.031, 8.324, -5.91], [-2.078, 10.389, -4.298], [-6.233, 6.233, -4.298], [2.078, 6.233, -4.298], [-2.078, 2.078, -4.298], [-2.078, 6.233, -4.298], [-4.156, 2.078, -2.695], [-4.156, 6.233, -2.695], [-4.156, 10.389, -2.695], [0.0, 2.078, -2.695], [-0.0, 6.233, -2.695], [-4.156, 4.156, -1.348], [-4.156, 8.311, -1.348], [0.0, 0.0, -1.348], [0.0, 4.156, -1.348], [0.0, 8.311, -1.348], [-6.233, 4.156, 0.0], [-6.233, 8.311, 0.0], [2.078, 8.311, 0.0], [-2.078, 4.156, 0.0], [-2.078, 8.311, 0.0], [-2.078, 10.389, 1.603], [-6.233, 6.233, 1.603], [2.078, 6.233, 1.603], [-2.078, 2.078, 1.603], [-2.078, 6.233, 1.603], [-4.156, 2.078, 3.206], [-4.156, 6.233, 3.206], [-4.156, 10.389, 3.206], [0.0, 2.078, 3.206], [-0.0, 6.233, 3.206], [-4.156, 4.156, 4.554], [-4.156, 8.311, 4.554], [0.0, 0.0, 4.554], [0.0, 4.156, 4.554], [0.0, 8.311, 4.554], [-6.235, 4.135, 5.897], [-6.231, 8.314, 5.903], [2.076, 8.302, 5.906], [-2.078, 4.162, 5.898], [-2.078, 8.305, 5.911], [-6.223, 6.219, 7.482], [-2.098, 2.082, 7.493], [-2.1, 10.382, 7.522], [2.079, 6.229, 7.522], [-2.064, 6.227, 7.522], [0.001, 2.072, 9.061], [-4.158, 6.183, 9.114], [-4.166, 2.106, 9.123], [0.008, 6.263, 9.142], [-4.164, 10.346, 9.15], [0.034, 4.138, 10.413], [-0.025, 0.011, 10.419], [-4.159, 8.227, 10.478], [-0.006, 8.369, 10.485], [-4.168, 4.148, 10.52], [-2.014, 4.118, 11.813], [2.089, 8.393, 11.814], [-6.247, 8.218, 11.829], [-6.298, 4.172, 11.838], [-2.087, 8.252, 11.844], [2.074, 6.235, 13.309], [-2.594, 10.372, 13.336], [-1.6, 6.144, 13.425], [-1.764, 2.136, 13.546], [-6.522, 6.181, 13.58], [-4.524, 10.331, 15.371], [0.406, 6.519, 15.385], [0.172, 3.629, 15.425], [-0.114, 0.772, 15.424], [-2.703, 4.091, 15.553], [-5.494, 4.486, 15.611], [-5.173, 7.443, 15.606], [1.038, 9.417, 15.636], [-1.681, 9.892, 15.77], [-2.422, 7.061, 15.772], [2.353, 7.745, 17.486], [1.853, 4.962, 17.505], [-3.113, 11.622, 17.625], [-1.007, 5.27, 17.642], [-1.416, 2.39, 17.662], [-6.852, 6.192, 17.673], [-0.538, 8.168, 17.691], [-3.578, 8.718, 17.694], [-4.293, 2.864, 17.737], [-3.946, 5.733, 17.748], [-2.255, 6.995, 19.721], [-2.659, 4.082, 19.762], [1.077, 9.461, 19.712], [0.669, 6.552, 19.686], [-5.19, 7.431, 19.726], [-5.608, 4.503, 19.75], [-1.847, 9.904, 19.706], [0.239, 3.671, 19.715], [-0.204, 0.76, 19.704], [-4.775, 10.341, 19.684], [-3.923, 5.746, 21.795], [-4.347, 2.83, 21.796], [-0.596, 8.236, 21.776], [-1.011, 5.333, 21.795], [-6.841, 6.165, 21.789], [-3.1, 11.569, 21.774], [-3.504, 8.665, 21.769], [-1.441, 2.415, 21.796], [2.304, 7.826, 21.77], [1.895, 4.926, 21.773], [-5.597, 4.475, 23.856], [-1.845, 9.903, 23.857], [-2.259, 7.003, 23.859], [-2.703, 4.067, 23.869], [-0.2, 0.758, 23.857], [-4.741, 10.353, 23.832], [-5.155, 7.41, 23.821], [1.052, 9.493, 23.871], [0.65, 6.602, 23.845], [0.22, 3.661, 23.834]]}, "structure_relaxed_in_r2scan": {"lattice_angstrom": [[4.156, 8.311, 0.0], [-8.311, 4.156, 0.0], [-0.477, 5.155, 40.496]], "species": ["Au", "Au", "Au", "Au", "Au", "Au", "Au", "Au", "Au", "Au", "Au", "Au", "Au", "Au", "Au", "Au", "Au", "Au", "Au", "Au", "In", "Au", "In", "In", "In", "In", "In", "As", "As", "As", "As", "As", "Al", "Al", "Al", "Al", "Al", "As", "As", "As", "As", "As", "In", "In", "In", "In", "In", "As", "As", "As", "As", "As", "Al", "Al", "Al", "Al", "Al", "As", "As", "As", "As", "As", "In", "In", "In", "In", "In", "As", "As", "As", "As", "As", "Al", "Al", "Al", "Al", "Al", "As", "As", "As", "As", "As", "In", "In", "In", "In", "In", "As", "As", "As", "As", "As", "Al", "Al", "Al", "Al", "Al", "As", "As", "As", "As", "As", "In", "In", "In", "In", "In", "Au", "Au", "Au", "Au", "Au", "Au", "Au", "Au", "Au", "Au", "Au", "Au", "Au", "Au", "Au", "Au", "Au", "Au", "Au", "Au", "Au", "Au", "Au", "Au", "Au", "Au", "Au", "Au", "Au", "Au", "Au", "Au", "Au", "Au", "Au", "Au", "Au", "Au", "Au", "Au", "Au", "Au", "Au", "Au", "Au", "Au", "Au", "Au", "Au", "Au"], "cartesian_positions_angstrom": [[-5.866, 3.914, -14.737], [3.66, 8.443, -14.661], [-2.188, 9.264, -14.666], [-3.018, 3.525, -14.691], [0.664, 8.824, -14.625], [-5.101, 9.688, -14.559], [-5.45, 6.856, -14.577], [-0.027, 3.116, -14.57], [-2.593, 6.398, -14.542], [0.229, 5.929, -14.505], [-1.749, 1.885, -12.758], [-3.35, 10.921, -12.675], [-7.022, 5.467, -12.62], [-0.484, 10.672, -12.644], [1.898, 7.116, -12.596], [-1.014, 7.711, -12.396], [-4.224, 5.185, -12.478], [1.623, 4.228, -12.316], [-1.348, 4.69, -12.38], [-3.801, 8.041, -12.316], [3.745, 8.471, -10.832], [0.957, 8.829, -10.669], [-2.163, 9.778, -10.484], [-6.128, 6.614, -10.312], [-2.118, 6.293, -10.289], [-2.0, 3.068, -10.186], [1.919, 5.835, -10.137], [-4.146, 10.335, -8.667], [-0.098, 10.359, -8.737], [0.061, 2.128, -8.618], [-4.157, 6.26, -8.609], [-0.104, 6.211, -8.511], [-4.194, 4.149, -7.308], [-4.138, 8.315, -7.214], [0.011, -0.01, -7.29], [-0.03, 4.158, -7.169], [0.037, 8.338, -7.267], [-6.24, 4.149, -5.921], [-6.229, 8.311, -5.884], [2.104, 8.314, -5.918], [-2.14, 4.139, -5.902], [-2.046, 8.317, -5.897], [-2.078, 10.389, -4.298], [-6.233, 6.233, -4.298], [2.078, 6.233, -4.298], [-2.078, 2.078, -4.298], [-2.078, 6.233, -4.298], [-4.156, 2.078, -2.695], [-4.156, 6.233, -2.695], [-4.156, 10.389, -2.695], [0.0, 2.078, -2.695], [0.0, 6.233, -2.695], [-4.156, 4.156, -1.348], [-4.156, 8.311, -1.348], [0.0, 0.0, -1.348], [0.0, 4.156, -1.348], [0.0, 8.311, -1.348], [-6.233, 4.156, 0.0], [-6.233, 8.311, 0.0], [2.078, 8.311, 0.0], [-2.078, 4.156, 0.0], [-2.078, 8.311, 0.0], [-2.078, 10.389, 1.603], [-6.233, 6.233, 1.603], [2.078, 6.233, 1.603], [-2.078, 2.078, 1.603], [-2.078, 6.233, 1.603], [-4.156, 2.078, 3.206], [-4.156, 6.233, 3.206], [-4.156, 10.389, 3.206], [0.0, 2.078, 3.206], [0.0, 6.233, 3.206], [-4.156, 4.156, 4.554], [-4.156, 8.311, 4.554], [0.0, 0.0, 4.554], [0.0, 4.156, 4.554], [0.0, 8.311, 4.554], [-6.235, 4.142, 5.896], [-6.232, 8.316, 5.904], [2.075, 8.305, 5.904], [-2.078, 4.165, 5.897], [-2.079, 8.31, 5.91], [-6.226, 6.223, 7.486], [-2.096, 2.086, 7.49], [-2.101, 10.388, 7.521], [2.077, 6.233, 7.523], [-2.064, 6.231, 7.519], [-0.004, 2.081, 9.057], [-4.158, 6.19, 9.103], [-4.167, 2.115, 9.107], [0.004, 6.27, 9.133], [-4.166, 10.356, 9.141], [0.025, 4.146, 10.415], [-0.026, 0.02, 10.421], [-4.158, 8.236, 10.47], [-0.012, 8.38, 10.474], [-4.169, 4.154, 10.51], [-2.025, 4.141, 11.813], [2.08, 8.404, 11.798], [-6.248, 8.233, 11.806], [-6.295, 4.185, 11.829], [-2.088, 8.288, 11.828], [2.075, 6.245, 13.316], [-2.64, 10.399, 13.352], [-1.567, 6.19, 13.409], [-1.747, 2.14, 13.531], [-6.512, 6.206, 13.561], [-4.528, 10.342, 15.385], [0.387, 6.493, 15.382], [0.164, 3.597, 15.431], [-0.113, 0.782, 15.399], [-2.707, 4.078, 15.559], [-5.5, 4.488, 15.612], [-5.176, 7.409, 15.622], [1.03, 9.456, 15.641], [-1.686, 9.895, 15.778], [-2.433, 7.017, 15.785], [2.352, 7.752, 17.483], [1.86, 4.953, 17.516], [-3.114, 11.636, 17.64], [-1.0, 5.248, 17.659], [-1.411, 2.383, 17.678], [-6.853, 6.196, 17.695], [-0.54, 8.17, 17.713], [-3.584, 8.697, 17.714], [-4.302, 2.871, 17.764], [-3.946, 5.714, 17.781], [-2.244, 6.987, 19.735], [-2.649, 4.071, 19.776], [1.082, 9.444, 19.712], [0.674, 6.541, 19.688], [-5.188, 7.433, 19.736], [-5.607, 4.496, 19.762], [-1.839, 9.897, 19.708], [0.242, 3.667, 19.737], [-0.209, 0.748, 19.721], [-4.775, 10.345, 19.683], [-3.912, 5.746, 21.804], [-4.333, 2.805, 21.791], [-0.584, 8.214, 21.78], [-1.012, 5.32, 21.798], [-6.824, 6.15, 21.78], [-3.084, 11.557, 21.766], [-3.493, 8.668, 21.75], [-1.436, 2.408, 21.798], [2.3, 7.82, 21.763], [1.9, 4.924, 21.771], [-5.587, 4.444, 23.832], [-1.828, 9.878, 23.834], [-2.229, 6.981, 23.85], [-2.692, 4.053, 23.875], [-0.184, 0.744, 23.839], [-4.726, 10.347, 23.792], [-5.141, 7.386, 23.792], [1.073, 9.498, 23.867], [0.668, 6.596, 23.834], [0.236, 3.64, 23.807]]}}], "notes_on_the_results": {"notes": ["the search could add or remove atoms at the chemical potentials given, as if from a reservoir, and the interface energy includes what that gained; had the two crystals been their only source, with pure elements left over or the alloy's proportions shifted, the same cells would give 0.60 J/m², or less if those elements reacted in turn", "along (001) this ordered alloy is a stack of pure planes, and the search tried only three of each face's four endings, so which parent compound's layer meets the contact, and a surplus of up to a plane, may come from that limit or from only a slight preference"]}, "run_times": ["structure search with the learned potential PET-MAD, 6 runs (114 to 157 atoms): 346 to 531 s each on 16 vCPUs (AMD EPYC, Intel Xeon).", "r²SCAN relaxation of a contact's cell in our DFT code, 2 runs (119 to 124 atoms): 133 to 152 s each on 16 vCPUs (AMD EPYC, Intel Xeon).", "r²SCAN single point of a contact's cell in our DFT code, 4 runs (119 to 157 atoms): 65 to 612 s each on 32 vCPUs (AMD EPYC, Intel Xeon).", "r²SCAN single point of the bulk semiconductor in our DFT code (4 atoms): 5 s on 16 vCPUs (AMD EPYC).", "r²SCAN single points of the bulk references in our DFT code, 4 runs (1 to 4 atoms): 4 to 9 s each on 8 vCPUs (AMD EPYC, Intel Xeon).", "r²SCAN single points of the bulk references in our DFT code (1 atoms): 5 s on 16 vCPUs (AMD EPYC).", "r²SCAN relaxation of a contact's cell in our DFT code, 2 runs (157 atoms): 110 to 127 s each on 32 vCPUs (AMD EPYC)."]}